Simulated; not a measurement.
{"formula": "C6H18N2O6P2", "space_group": "P2_1/c", "property": "effective masses", "method": {"name": "r²SCAN+rVV10 without spin–orbit coupling or phonons, as the bare bands' conductivity masses, averaged over each edge's carriers at 300 K", "program": "The DFT code and BoltzTraP2 26.3.1"}, "notes": ["A carrier's mass is the harmonic mean over directions.", "The distance to the next band is the least at one k-point, among the states within 0.1 eV of the edge.", "Coordinates of k are in the reciprocal axes of the conventional cell.", "The remaining notes are on the crystal's structure and ground state.", "In a crystal of molecules, the gap in r²SCAN+rVV10 was typically 35 to 45% narrower than by G₀W₀ in our tests."], "caution": "Some of these results are doubtful; see the notes after them.", "values": {"electron_mass_mₑ": 1.1, "electron_masses_by_direction_mₑ": {"at 5° from a": 0.91, "along b": 1.1, "at 5° from the normal to the ab plane": 1.2}, "electron_density_of_states_mass_mₑ": 1.0, "effective_density_of_conduction_states_at_300_K_per_cm3": 2.6e+19, "conduction_bottom_at": "Γ", "distance_to_the_next_conduction_band_eV": 0.42, "hole_mass_mₑ": 10, "hole_masses_by_direction_mₑ": {"at 2° from [101]": 6.9, "at 15° from [10−1]": 12, "along b": 15}, "hole_density_of_states_mass_mₑ": 11, "effective_density_of_valence_states_at_300_K_per_cm3": 9e+20, "valence_top_at": "near k = (0, 0.38, 0)", "distance_to_the_next_valence_band_eV": 0.0}, "structure": {"cell": {"a": 6.909, "b": 10.386, "c": 8.485, "beta": 115.41}, "sites": [["C", "4e", 0.0694, 0.051, 0.0624], ["C", "4e", 0.1556, 0.5581, 0.2697], ["C", "4e", 0.2258, 0.1224, 0.3659], ["H", "4e", 0.0156, 0.148, 0.0134], ["H", "4e", 0.1085, 0.558, 0.7801], ["H", "4e", 0.1317, 0.5761, 0.1357], ["H", "4e", 0.1906, 0.2222, 0.3252], ["H", "4e", 0.2367, 0.04, 0.0877], ["H", "4e", 0.2215, 0.1081, 0.4914], ["H", "4e", 0.2502, 0.0299, 0.8158], ["H", "4e", 0.382, 0.0957, 0.374], ["H", "4e", 0.4532, 0.7293, 0.7331], ["P", "4e", 0.3123, 0.6919, 0.4058], ["O", "4e", 0.1684, 0.6922, 0.8735], ["O", "4e", 0.418, 0.6435, 0.5914], ["O", "4e", 0.4902, 0.7101, 0.3402], ["N", "4e", 0.0619, 0.0378, 0.2348]], "relaxed_in": "r²SCAN+rVV10", "starting_structure": "a measured one from the Crystallography Open Database"}, "ground_state": {"method": "r²SCAN+rVV10", "program": "dft", "energy_above_hull_meV_per_atom": 126, "magnetic_order": "none"}, "notes_on_the_results": {"notes": ["The remaining notes are on the crystal's structure and ground state.", "Another structure of this formula, a measured one (COD 2103560) in space group P2_1/c too, made of separate C₂H₆P₂O₆ and C₄H₁₂N₂ groups, lies 37 meV per atom below the crystal."], "on_the_method": {"known_error": "We have no test on crystals of molecules or on bands as narrow as its holes', whose masses depend strongly on the functional, and whose real carriers often hop as small polarons."}}, "run_times": {"this_property": ["r²SCAN+rVV10 single point with band energies, 7 runs (68 atoms, 20 k-points): from 8 s (bands at 1 k-point) to 64 s (bands at 204 k-points) on 16 vCPUs, summing to 3.6 min.", "BoltzTraP2, band interpolation and Boltzmann transport (68 atoms, 8 bands, 434 irreducible k-points): 13 s on 4 vCPUs (AMD EPYC).", "Together these used 58 vCPU-minutes."]}}